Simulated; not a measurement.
{"formula": "Cs6CdS4", "space_group": "P6_3mc", "property": "spin–orbit splittings at the band edges", "method": {"name": "r²SCAN with spin–orbit coupling", "program": "dft", "known_error": "In our tests on 11 semiconductors with no atom heavier than tellurium, r²SCAN's split-off energies were typically 5% under the measured ones (in Carrier and Wei, arXiv:cond-mat/0403409), while its gaps are usually too narrow, and its spin splittings have had only one test against measurement (Sakano et al., arXiv:1205.3005)."}, "notes": ["The bands, and so the gap, were made self-consistent with spin–orbit coupling, with no atom moved.", "The remaining notes are on the crystal's structure and ground state.", "The gap in r²SCAN+rVV10 is typically 20 to 30% too narrow, by our tests."], "structure": {"cell": {"a": 10.709, "c": 8.299}, "sites": [["Cs", "6c", 0.1465, 0.8535, 0], ["Cs", "6c", 0.4698, 0.5302, 0.3168], ["Cd", "2b", "1/3", "2/3", 0.7033], ["S", "2b", "1/3", "2/3", 0.0169], ["S", "6c", 0.1993, 0.8007, 0.6085]], "relaxed_in": "r²SCAN+rVV10", "starting_structure": "a calculated one from the Alexandria database"}, "values": {"r²SCAN_gap_without_the_coupling_eV": 2.28, "r²SCAN_gap_with_the_coupling_eV": 2.28, "valence_top_at": "Γ", "conduction_bottom_at": "Γ", "valence_spin_splitting_meV": 0, "valence_spin_splitting_coefficient_α_eV_Å": "under 0.05", "conduction_spin_splitting_meV": 0, "conduction_spin_splitting_coefficient_α_eV_Å": "under 0.05"}, "ground_state": {"method": "r²SCAN+rVV10", "program": "dft", "energy_above_hull_meV_per_atom": 0, "magnetic_order": "none"}, "notes_on_the_results": {"notes": ["Without the coupling, neither edge is a threefold level that lies clear of the other bands, so no split-off energy is given.", "Spins at the valence edge: the band's two branches lie within 1 meV of each other. Near Γ they have no splitting that is linear in k, or one with a coefficient under 0.05 eV Å. The fit gives about 0.015, which is too small to be resolved here.", "Spins at the conduction edge: the band's two branches lie within 1 meV of each other. Near Γ they have no splitting that is linear in k, or one with a coefficient under 0.05 eV Å. The fit gives about 0.013, which is too small to be resolved here."]}, "run_times": {"this_property": ["r²SCAN single point, 2 runs (22 atoms): 40 s (3×3×3 k-mesh) and 70 s (80 k-points) on 4 vCPUs (Intel Xeon).", "r²SCAN single point with band energies (22 atoms, 3×3×3 k-mesh, bands at 28 k-points): 11 s on 16 vCPUs (AMD EPYC).", "r²SCAN single point with band energies (22 atoms, 3×3×3 k-mesh, bands at 3 k-points): 39 s on 4 vCPUs (Intel Xeon).", "r²SCAN+SOC single point with band energies (22 atoms, 3×3×3 k-mesh, with a search for the band edges over many further k-points): 1.7 min on 16 vCPUs (Intel Xeon).", "Together these used 41 vCPU-minutes."]}}